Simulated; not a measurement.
{"material": "amorphous SiO₂/largely crystalline HfO₂ with an oxide layer of 50% Cs and 50% Te", "family": "dipole layers between amorphous silica and largely crystalline hafnia", "design": {"dopant": "Te", "codopant": "Cs", "share": 50}, "added_cations_1e14_per_cm2": {"Cs": 3.63, "Te": 3.63}, "method": "Learned potentials made this structure. NEP89 quenched the two films, and PET-MAD relaxed them, and then, with every mass set to 25 u, melted the middle of the stack at 5000 K, held it at 3200 K for 4.5 ps, cooled it to 1400 K in 9 ps and then to 100 K, and relaxed it. r²SCAN at 500 eV (PAW, Γ point, dipole correction) then relaxed it for up to 12 steps, towards 0.12 eV/Å. Atoms tagged 0 stayed where the potentials put them, and those tagged 2 moved as one body. The undoped stacks' and crystalline oxides' values were calculated beforehand in the DFT code, with the same PAW files. A threshold shift is the vacuum step of a blank, which is the same stack with a layer of HfO₂, less this stack's.", "check_against_measurements": "This method missed its check: for six elements, differences between mean shifts were 0.32 V off, where 0.25 was allowed and predicting no change gives 0.44. That supports a large change's direction, and not its size. The other quantities are unchecked. No measured shift was compared for Cs. No measured shift was compared for Te.", "limits": "There is no silicon channel, gate metal or fixed charge, and the layer was put at the interface by hand. The potentials have no explicit long-range electrostatics. PET-MAD's energies favour large dipoles more than r²SCAN's do, so it probably exaggerates differences between layers. The slab's free faces can set its gap. The melt's height is fixed by an assumed volume for each oxide, which the added thickness mostly repeats.", "note": "This is one small glass. Its step scatters from glass to glass by 0.6 to 1.2 V, depending on the layer, so only the mean of many is a prediction. A state's shares are as the DFT code divides it among the atoms, and another division would give other shares.", "zero_of_the_shifts": "The blank only adds HfO₂ to HfO₂, which should shift nothing, yet its vacuum step lies 0.26 ± 0.05 V from that of the stack with no layer, for an unknown cause. So the zero of these shifts is unsure by about that much, and those from the blank were mostly more negative than the measured ones.", "threshold_shift_of_all_cells_V": {"mean": -1.445, "standard_error": 0.093, "cells": 127, "mean_from_the_stack_with_no_layer": -1.183}, "r2SCAN": {"vacuum_step_hafnia_less_silica_eV": 0.604, "slab_gap_eV": 3.035, "highest_filled_state_shares": {"O": 0.95, "Si": 0.0, "Hf": 0.04, "Te": 0.0, "Cs": 0.0}, "lowest_empty_state_shares": {"O": 0.44, "Si": 0.05, "Hf": 0.01, "Te": 0.48, "Cs": 0.01}, "threshold_shift_V": -2.99, "largest_force_left_eV_per_angstrom": 0.081, "dopants": {"Cs": {"effective_coordination_number": 8.57, "oxygen_bond_angstrom": 3.18, "share_of_its_oxygens_on_Si": 0.71, "share_of_its_oxygens_on_Hf": 0.47}, "Te": {"effective_coordination_number": 3.81, "oxygen_bond_angstrom": 1.975, "share_of_its_oxygens_on_Si": 0.27, "share_of_its_oxygens_on_Hf": 0.6}}, "Si_O_Si_bridges": 42, "oxygens_on_one_Si": 12, "O_O_bonds": 0}, "structure_from_the_learned_potentials": {"cell_angstrom": [10.5, 10.5, 30.0], "elements": "O Si Si Si O O O Si O O O Si Si O Si O Si Si Si O Si O O Si O O O Si Si O O O O O Si O O Si O O Si O O O O Si O O Si O O O O Si O Si O O O Si Si O O Si O O O O O O O O Hf O O Hf O O O O Hf O O Hf Hf O Hf O O O Hf O Hf O O O O O Hf O Hf O O O Hf O O Hf O O Hf Hf O O Hf O O O O Hf Hf O O O O Hf O Hf O O Hf O O O Hf O O O Hf O Hf O O Hf O O O O O O Te O O Cs O Te Te Te Cs O Cs Cs", "tags": "111000111110010001101110010110011100010110000011001010110000011100100001212122111212211222111112212121112212111121222211221111222212112222221121111111111111111111", "positions_angstrom": [[3.816, 9.644, 11.293], [2.988, 3.163, 11.084], [6.415, 7.319, 9.089], [1.159, 3.825, 5.919], [6.919, 7.622, 5.934], [6.469, 1.469, 6.156], [10.079, 4.087, 9.814], [10.282, 2.701, 10.684], [0.647, 10.089, 15.048], [8.02, 9.92, 10.941], [3.739, 5.75, 14.298], [8.874, 3.632, 6.244], [10.361, 4.846, 8.42], [9.509, 2.743, 12.103], [3.841, 4.795, 5.723], [1.033, 4.197, 7.506], [7.846, 0.888, 6.833], [7.351, 0.68, 10.016], [4.661, 9.695, 9.882], [4.77, 3.497, 5.324], [6.854, 6.106, 11.684], [10.035, 1.261, 9.936], [1.537, 5.267, 15.743], [8.081, 8.376, 6.818], [1.217, 0.791, 8.156], [7.451, 7.537, 12.176], [1.856, 8.238, 7.336], [2.477, 6.496, 15.051], [0.508, 0.049, 9.398], [8.982, 2.022, 6.538], [10.392, 9.069, 8.788], [3.273, 4.222, 12.279], [5.331, 8.224, 9.88], [6.818, 3.708, 19.125], [2.26, 1.358, 7.053], [3.602, 4.779, 7.322], [3.718, 9.927, 8.546], [8.486, 8.855, 12.118], [2.317, 4.683, 5.13], [8.291, 3.45, 14.467], [2.719, 0.285, 11.725], [7.567, 8.204, 8.378], [1.594, 2.268, 5.904], [10.159, 4.002, 5.293], [4.715, 6.122, 5.401], [6.066, 3.047, 6.207], [3.503, 1.658, 11.327], [5.757, 0.326, 9.934], [0.318, 7.854, 7.812], [0.245, 6.421, 8.585], [1.486, 10.345, 10.708], [8.157, 9.908, 6.277], [2.392, 0.328, 13.303], [4.162, 3.597, 8.264], [1.384, 2.945, 10.999], [4.515, 4.867, 13.168], [7.372, 3.883, 5.682], [3.384, 2.216, 7.865], [7.768, 0.681, 8.419], [3.17, 9.232, 7.17], [5.41, 7.195, 6.411], [3.766, 3.859, 9.814], [6.941, 6.167, 10.067], [2.031, 0.442, 14.968], [5.585, 6.609, 7.926], [2.811, 0.039, 6.276], [2.951, 7.447, 16.221], [9.612, 7.793, 6.691], [8.996, 4.578, 7.567], [4.389, 8.449, 6.479], [5.712, 3.369, 7.779], [5.56, 3.79, 13.676], [4.228, 0.09, 24.441], [3.923, 3.301, 16.711], [5.701, 0.091, 23.056], [0.58, 8.683, 19.432], [2.936, 8.848, 24.813], [8.221, 7.09, 22.862], [4.129, 9.803, 19.271], [9.546, 5.202, 20.626], [8.053, 3.548, 20.722], [8.224, 3.59, 22.863], [0.863, 4.626, 18.117], [4.229, 3.591, 24.444], [6.813, 5.344, 23.348], [6.996, 8.915, 21.216], [10.395, 8.526, 14.144], [5.696, 7.092, 23.054], [0.13, 1.84, 24.864], [0.129, 8.842, 24.866], [5.92, 5.655, 19.243], [9.509, 8.643, 20.786], [0.664, 3.965, 20.043], [7.34, 1.734, 21.224], [1.703, 8.623, 21.145], [2.975, 0.092, 22.855], [5.376, 8.84, 24.869], [1.801, 5.406, 21.059], [9.48, 3.59, 24.444], [8.749, 4.831, 16.823], [1.562, 5.345, 23.342], [4.343, 4.273, 19.079], [1.631, 7.346, 13.938], [6.052, 5.541, 17.248], [1.566, 1.843, 23.341], [0.445, 7.094, 23.051], [9.567, 2.797, 19.776], [6.816, 1.841, 23.349], [9.983, 7.238, 18.561], [1.419, 2.305, 21.102], [5.913, 8.948, 19.266], [10.276, 6.048, 17.042], [5.7, 3.592, 23.057], [6.959, 5.386, 21.138], [1.565, 8.843, 23.34], [0.45, 0.093, 23.05], [0.127, 5.342, 24.867], [5.374, 5.342, 24.87], [6.554, 2.994, 16.578], [3.332, 8.978, 17.522], [9.478, 7.092, 24.444], [8.227, 0.085, 22.863], [7.274, 7.185, 19.18], [10.014, 8.248, 12.087], [5.303, 8.528, 17.427], [8.378, 10.449, 20.739], [2.973, 3.593, 22.86], [9.483, 0.089, 24.443], [8.187, 5.344, 24.817], [8.19, 1.843, 24.818], [2.026, 3.416, 16.784], [2.933, 5.347, 24.813], [1.656, 1.981, 15.45], [7.473, 2.131, 10.651], [6.814, 8.842, 23.347], [2.969, 7.101, 22.858], [0.448, 3.594, 23.051], [2.937, 1.844, 24.812], [4.226, 7.093, 24.442], [5.377, 1.841, 24.87], [2.892, 7.044, 20.709], [10.468, 0.235, 19.94], [8.187, 8.841, 24.82], [8.484, 6.943, 20.734], [1.545, 9.998, 18.179], [4.769, 7.103, 20.067], [7.389, 10.321, 19.046], [1.678, 2.338, 18.537], [2.25, 7.566, 18.862], [7.717, 4.796, 12.124], [7.568, 2.921, 12.739], [8.524, 9.421, 13.646], [3.196, 10.292, 15.876], [0.02, 5.059, 13.165], [5.313, 5.98, 12.22], [1.83, 0.885, 19.815], [7.087, 4.703, 15.826], [5.242, 2.874, 18.111], [9.159, 1.311, 16.972], [9.828, 7.228, 15.493], [5.641, 8.608, 14.589], [2.402, 7.015, 10.861]]}, "structure_after_r2SCAN": {"cell_angstrom": [10.5, 10.5, 30.0], "elements": "O Si Si Si O O O Si O O O Si Si O Si O Si Si Si O Si O O Si O O O Si Si O O O O O Si O O Si O O Si O O O O Si O O Si O O O O Si O Si O O O Si Si O O Si O O O O O O O O Hf O O Hf O O O O Hf O O Hf Hf O Hf O O O Hf O Hf O O O O O Hf O Hf O O O Hf O O Hf O O Hf Hf O O Hf O O O O Hf Hf O O O O Hf O Hf O O Hf O O O Hf O O O Hf O Hf O O Hf O O O O O O Te O O Cs O Te Te Te Cs O Cs Cs", "tags": "111000111110010001101110010110011100010110000011001010110000011100100001212122111212211222111112212121112212111121222211221111222212112222221121111111111111111111", "positions_angstrom": [[3.846, 9.65, 11.258], [3.023, 3.166, 11.042], [6.433, 7.31, 9.077], [1.159, 3.825, 5.919], [6.919, 7.622, 5.934], [6.469, 1.469, 6.156], [10.098, 4.084, 9.807], [10.317, 2.698, 10.672], [0.724, 10.287, 14.927], [8.027, 9.912, 10.854], [3.856, 5.891, 14.089], [8.874, 3.632, 6.244], [10.361, 4.846, 8.42], [9.582, 2.741, 12.099], [3.841, 4.795, 5.723], [1.033, 4.197, 7.506], [7.846, 0.888, 6.833], [7.362, 0.701, 10.008], [4.697, 9.698, 9.858], [4.77, 3.497, 5.324], [6.949, 6.085, 11.59], [10.051, 1.261, 9.93], [1.653, 5.538, 15.502], [8.081, 8.376, 6.818], [1.217, 0.791, 8.156], [7.552, 7.514, 12.084], [1.856, 8.238, 7.336], [2.615, 6.714, 14.794], [0.501, 0.042, 9.384], [8.982, 2.022, 6.538], [10.392, 9.069, 8.788], [3.338, 4.176, 12.26], [5.372, 8.228, 9.876], [6.924, 4.032, 18.742], [2.26, 1.358, 7.053], [3.602, 4.779, 7.322], [3.718, 9.927, 8.546], [8.567, 8.85, 11.992], [2.317, 4.683, 5.13], [8.458, 3.567, 14.352], [2.754, 0.314, 11.609], [7.567, 8.204, 8.378], [1.594, 2.268, 5.904], [10.159, 4.002, 5.293], [4.715, 6.122, 5.401], [6.066, 3.047, 6.207], [3.556, 1.655, 11.148], [5.766, 0.35, 9.913], [0.318, 7.854, 7.812], [0.245, 6.421, 8.585], [1.517, 10.328, 10.644], [8.157, 9.908, 6.277], [2.389, 0.46, 13.148], [4.162, 3.597, 8.264], [1.424, 2.947, 10.957], [4.606, 4.901, 13.049], [7.372, 3.883, 5.682], [3.384, 2.216, 7.865], [7.768, 0.681, 8.419], [3.17, 9.232, 7.17], [5.41, 7.195, 6.411], [3.778, 3.913, 9.793], [7.039, 6.145, 9.976], [2.078, 0.681, 14.796], [5.585, 6.609, 7.926], [2.811, 0.039, 6.276], [3.148, 7.727, 15.874], [9.612, 7.793, 6.691], [8.996, 4.578, 7.567], [4.389, 8.449, 6.479], [5.712, 3.369, 7.779], [5.669, 3.844, 13.56], [4.383, 0.468, 24.009], [4.048, 3.554, 16.379], [5.855, 0.469, 22.624], [0.68, 9.026, 19.069], [3.09, 9.226, 24.381], [8.376, 7.468, 22.43], [4.263, 10.033, 18.955], [9.68, 5.517, 20.282], [8.18, 3.89, 20.322], [8.379, 3.968, 22.431], [1.021, 4.888, 17.851], [4.383, 3.969, 24.012], [6.967, 5.722, 22.915], [7.138, 9.292, 20.776], [10.552, 8.723, 13.945], [5.85, 7.47, 22.622], [0.284, 2.218, 24.432], [0.284, 9.22, 24.434], [6.043, 5.984, 18.876], [9.634, 9.019, 20.42], [0.784, 4.283, 19.775], [7.443, 2.089, 20.794], [1.845, 9.003, 20.71], [3.13, 0.47, 22.423], [5.531, 9.218, 24.437], [1.94, 5.774, 20.659], [9.635, 3.968, 24.012], [8.886, 5.099, 16.583], [1.717, 5.723, 22.91], [4.46, 4.597, 18.707], [1.765, 7.526, 13.651], [6.174, 5.868, 16.858], [1.72, 2.221, 22.908], [0.599, 7.472, 22.619], [9.7, 3.102, 19.419], [6.97, 2.219, 22.917], [10.043, 7.487, 18.36], [1.559, 2.603, 20.726], [6.101, 9.29, 18.859], [10.418, 6.292, 16.858], [5.855, 3.97, 22.625], [7.105, 5.758, 20.704], [1.719, 9.221, 22.907], [0.604, 0.471, 22.618], [0.282, 5.72, 24.434], [5.528, 5.72, 24.438], [6.655, 3.29, 16.296], [3.478, 9.253, 17.212], [9.633, 7.47, 24.011], [8.381, 0.463, 22.431], [7.379, 7.526, 18.754], [10.097, 8.293, 11.892], [5.461, 8.919, 17.007], [8.526, 10.834, 20.33], [3.128, 3.971, 22.427], [9.638, 0.467, 24.011], [8.342, 5.722, 24.385], [8.344, 2.221, 24.386], [2.159, 3.67, 16.495], [3.088, 5.725, 24.381], [1.717, 2.244, 15.158], [7.511, 2.15, 10.631], [6.969, 9.22, 22.915], [3.124, 7.479, 22.425], [0.603, 3.972, 22.619], [3.092, 2.222, 24.38], [4.38, 7.471, 24.01], [5.532, 2.219, 24.437], [3.02, 7.402, 20.301], [10.618, 0.583, 19.555], [8.342, 9.219, 24.388], [8.644, 7.298, 20.292], [1.704, 10.32, 17.846], [4.874, 7.411, 19.633], [7.554, 10.681, 18.616], [1.887, 2.589, 18.182], [2.297, 7.844, 18.449], [7.8, 4.776, 12.018], [7.659, 2.95, 12.73], [8.639, 9.482, 13.485], [3.318, 10.605, 15.63], [0.067, 5.199, 13.02], [5.385, 5.952, 12.026], [1.996, 1.172, 19.477], [7.247, 4.97, 15.572], [5.35, 3.169, 17.804], [9.275, 1.599, 16.638], [10.022, 7.471, 15.304], [5.638, 8.995, 14.213], [2.477, 7.01, 10.788]]}, "run_times": ["melt and quench of 2 cells with the learned potential PET-MAD, 64 runs (162 atoms): 2,031 to 5,428 s each on 4 vCPUs (AMD EPYC, Intel Xeon).", "r²SCAN relaxation, 127 runs (162 atoms): 138 to 1,164 s each on 16 vCPUs (AMD EPYC, Intel Xeon).", "HSE06 single point, 4 runs (162 atoms): 661 to 1,314 s each on 16 vCPUs (AMD EPYC, Intel Xeon)."]}